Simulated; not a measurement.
{"formula": "Ba2LuUO6", "space_group": "Fm-3m", "property": "altermagnetism and spin splitting", "method": {"name": "r²SCAN+U (U = 1 eV on uranium)", "program": "dft", "known_error": "Its classing of a given order agreed with a second analysis for all 137 antiferromagnets in our tests, so it is as sure as the calculated order and structure."}, "notes": ["In the calculated order, spins are opposed in half of the U–U pairs at 6.13 Å and in all at 8.67 Å. The real crystal's pattern can be another.", "The values leave out spin–orbit coupling.", "The remaining notes are on the crystal's structure and ground state.", "The moments on uranium are the spins alone, without the orbital moment, which opposes the spin and is usually as large or larger. The real moments on uranium, and their order, may be quite different, or they may vanish.", "In our tests on UO₂, CeO₂ and CeF₃, the gap in r²SCAN+U was about 1 to 3 eV too narrow (against the measured gaps in Chen and Kaltsoyannis, J. Phys. Chem. C 126, 11426, 2022; Lukens et al., Chemical Science, 2023; and Itoh et al., Journal of Luminescence, 2009).", "With spin–orbit coupling a gap in r²SCAN+U is usually too narrow, so it needn't be nearer the real one than the gap without.", "r²SCAN+U can choose the wrong magnetic order, or give one to a crystal that really has none."], "values": {"is_altermagnet": false, "largest_spin_moment_within_a_sphere_μB": 0.89}, "structure": {"cell": {"a": 8.672}, "sites": [["Ba", "8c", 0.25, 0.25, 0.25], ["Lu", "4a", 0, 0, 0], ["U", "4b", 0.5, 0.5, 0.5], ["O", "24e", 0.2526, 0, 0]], "relaxed_in": "r²SCAN+U (U = 1 eV on uranium)", "starting_structure": "a calculated one from the Materials Project"}, "ground_state": {"method": "r²SCAN+U", "program": "dft", "energy_above_hull_meV_per_atom": 16, "magnetic_order": "antiferromagnetic"}, "notes_on_the_results": {"notes": ["It isn't an altermagnet, since a translation takes one spin's atoms to the other's, which makes the two spins' bands the same at every k-point. None of the orders that were searched is one.", "The remaining notes are on the crystal's structure and ground state.", "The crystal lies 16 meV per atom above another structure of this formula, one from our own calculations in space group P2_1/c."]}}